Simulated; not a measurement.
{"formula": "CrPHS", "space_group": "R3m", "property": "orbital make-up of the electronic states", "method": {"name": "r²SCAN+rVV10, with Löwdin's projections of the states", "program": "our DFT code", "known_error": "In our tests on 61 crystals, our DFT code and VASP agreed within 0.05 eV on a centre and 1 point on a share nine times in ten, but another choice of orbitals often changes a share by 10 to 60% of itself, and typically moves a centre by 0.1 eV, or by 0.3 for an early metal's d and 0.7 for a metal's p."}, "notes": ["Our DFT code projects the states on free atoms' orbitals, made orthogonal by Löwdin's method, and our own script averages over energy, so counts and shares are approximate.", "A shell's centre is the mean energy of the middle 80% of its filled states, over all its element's atoms, and its marks are the means around their 10% and 90% points. Its count includes its share of the bonds, so a formally empty shell has one too.", "Energies are from the valence-band top, and states are counted down to −12 eV, or −17 for Cr 3d, P 3p and S 3p. A shell may have gaps between its marks, so its centre is a mean and needn't be a level. Weight in a distant band can pull a mark far out, and the centre too.", "The shares of the highest filled and the lowest empty state are means over any states that are degenerate with them. Those within 0.3 eV can differ, since a flatter band nearby can outweigh that state.", "The rest of the states lies in shells that aren't named, such as most elements' outer s, or in no orbital, as between the atoms. Most metals' empty p shells aren't projected on, so their neighbours' counts and shares take in part of that weight."], "caution": "The crystal's structure or ground state is in some doubt; see the notes after the results.", "values": {"filled_shells": {"Cr 3d": {"electrons_per_atom": 5.3, "centre_eV": -2.37, "lower_mark_eV": -6.6, "upper_mark_eV": -0.5}, "P 3p": {"electrons_per_atom": 3.4, "centre_eV": -4.22, "lower_mark_eV": -7.1, "upper_mark_eV": -1.6}, "H 1s": {"electrons_per_atom": 0.9, "centre_eV": -6.6, "lower_mark_eV": -11.3, "upper_mark_eV": -2.6}, "S 3p": {"electrons_per_atom": 4.4, "centre_eV": -3.52, "lower_mark_eV": -6.1, "upper_mark_eV": -1.4}}, "shares_within_0.3_eV_of_the_valence_band_top_percent": {"Cr 3d": 78, "S 3p": 15, "P 3p": 4, "the rest": 2}, "shares_within_0.3_eV_of_the_conduction_band_bottom_percent": {"Cr 3d": 85, "P 3p": 6, "S 3p": 4, "the rest": 4}, "shares_of_the_highest_filled_state_percent": {"Cr 3d": 70, "S 3p": 24, "H 1s": 1, "the rest": 5}, "shares_of_the_lowest_empty_state_percent": {"Cr 3d": 86, "P 3p": 6, "S 3p": 3, "the rest": 5}}, "structure": {"cell": {"a": 3.109, "c": 19.382}, "sites": [["Cr", "3a", 0, 0, 0], ["P", "3a", 0, 0, 0.4042], ["H", "3a", 0, 0, 0.4774], ["S", "3a", 0, 0, 0.26]], "relaxed_in": "r²SCAN+rVV10", "starting_structure": "a calculated one from the Alexandria database"}, "ground_state": {"method": "r²SCAN+rVV10", "program": "our DFT code", "energy_above_hull_meV_per_atom": 207, "magnetic_order": "none"}, "notes_on_the_results": {"notes": ["The remaining notes are on the crystal's structure and ground state.", "The crystal's relaxation began in space group Cm with 4 atoms in the primitive cell, and ended within 0.03 Å of the higher symmetry of space group R3m.", "At its size, the gap in r²SCAN+rVV10 is typically 20 to 40% too narrow, by our tests, and can be under half the real one."]}, "run_times": {"this_property": ["Our DFT code, r²SCAN+rVV10 single point with density of states (4 atoms, 11×11×11 k-mesh, 21×21×21 k-mesh for the density of states): 43 s on 16 vCPUs (Intel Xeon)."]}}